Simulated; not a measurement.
{"material": "amorphous SiO₂/largely crystalline HfO₂ with an oxide layer of 75% Tm and 25% Po", "family": "dipole layers between amorphous silica and largely crystalline hafnia", "design": {"dopant": "Po", "codopant": "Tm", "share": 75}, "added_cations_1e14_per_cm2": {"Po": 1.81, "Tm": 5.44}, "method": "Learned potentials made this structure. NEP89 quenched the two films, and PET-MAD relaxed them, and then, with every mass set to 25 u, melted the middle of the stack at 5000 K, held it at 3200 K for 4.5 ps, cooled it to 1400 K in 9 ps and then to 100 K, and relaxed it. r²SCAN in our DFT code at 500 eV (PAW, Γ point, dipole correction) then relaxed it for up to 12 steps, towards 0.12 eV/Å. Atoms tagged 0 stayed where the potentials put them, and those tagged 2 moved as one body. The undoped stacks' and crystalline oxides' values were calculated beforehand in our DFT code, with the same PAW files. A threshold shift is the vacuum step of a blank, which is the same stack with a layer of HfO₂, less this stack's. The learned potential is poor for open 4f shells, so it melted Lu in place of Tm, and only the DFT relaxation tells the two apart. There Tm is trivalent, with its 4f electrons held in the core, so their levels are left out of the gap.", "check_against_measurements": "This method missed its check: for six elements, differences between mean shifts were 0.32 V off, where 0.25 was allowed and predicting no change gives 0.44. That supports a large change's direction, and not its size. The other quantities are unchecked. No measured shift was compared for Po. No measured shift was compared for Tm.", "limits": "There is no silicon channel, gate metal or fixed charge, and the layer was put at the interface by hand. The potentials have no explicit long-range electrostatics. PET-MAD's energies favour large dipoles more than r²SCAN's do, so it probably exaggerates differences between layers. The slab's free faces can set its gap. The melt's height is fixed by an assumed volume for each oxide, which the added thickness mostly repeats.", "note": "This is one small glass. Its step scatters from glass to glass by 0.6 to 1.2 V, depending on the layer, so only the mean of many is a prediction. A state's shares are as our DFT code divides it among the atoms, and another division would give other shares.", "caution": "Some of these results are doubtful; see the notes after them.", "zero_of_the_shifts": "The blank only adds HfO₂ to HfO₂, which should shift nothing, yet its vacuum step lies 0.26 ± 0.05 V from that of the stack with no layer, for an unknown cause. So the zero of these shifts is unsure by about that much, and those from the blank were mostly more negative than the measured ones.", "threshold_shift_of_all_cells_V": {"mean": -0.529, "standard_error": 0.073, "cells": 125, "mean_from_the_stack_with_no_layer": -0.262}, "r2SCAN": {"vacuum_step_hafnia_less_silica_eV": -0.428, "slab_gap_eV": 3.104, "highest_filled_state_shares": {"O": 0.94, "Si": 0.0, "Hf": 0.05, "Po": 0.0, "Tm": 0.0}, "lowest_empty_state_shares": {"O": 0.44, "Si": 0.03, "Hf": 0.03, "Po": 0.49, "Tm": 0.01}, "threshold_shift_V": -1.268, "largest_force_left_eV_per_angstrom": 0.108, "dopants": {"Po": {"effective_coordination_number": 3.12, "oxygen_bond_angstrom": 2.044, "share_of_its_oxygens_on_Si": 0.17, "share_of_its_oxygens_on_Hf": 0.83}, "Tm": {"effective_coordination_number": 5.08, "oxygen_bond_angstrom": 2.201, "share_of_its_oxygens_on_Si": 0.44, "share_of_its_oxygens_on_Hf": 0.67}}, "Si_O_Si_bridges": 41, "oxygens_on_one_Si": 14, "O_O_bonds": 0}, "structure_from_the_learned_potentials": {"cell_angstrom": [10.5, 10.5, 29.0], "elements": "O O O O O Si Si O O O O O O O Si O O Si O O O Si Si Si Si O O Si O O O Si O Si O O O O O O O Si O O O Si O Si O O Si Si O O Si O Si O O Si Si O O O Si O Si O O Si O Si O O O O Hf Hf O Hf Hf O O O O O O O O Hf O O Hf Hf O Hf O Hf Hf O O O Hf O Hf Hf O Hf O Hf O O O O Hf O Hf Hf O Hf O Hf O Hf O O O O O O O O O O O O O O O Hf Hf Hf O O O O O Po Tm O Po O Tm Tm O O O O O O O Tm Tm O Tm", "tags": "000100001100000111100001011101001111100100100110101111101101001110011110211212212211111222212122211111211222112122121222111211122212112221212112111111111111111111111", "positions_angstrom": [[8.595, 2.858, 5.101], [7.49, 2.323, 7.411], [4.572, 2.184, 7.696], [6.19, 8.942, 12.73], [8.938, 7.068, 8.352], [7.246, 3.088, 6.002], [4.482, 1.883, 6.106], [7.182, 4.684, 6.285], [9.604, 2.113, 12.102], [4.708, 0.043, 9.367], [0.291, 10.341, 7.766], [3.583, 8.041, 5.649], [9.866, 8.601, 6.059], [5.073, 6.066, 6.213], [10.054, 2.414, 5.703], [0.045, 4.448, 11.31], [3.309, 5.323, 10.017], [4.698, 1.68, 9.239], [4.821, 0.941, 12.083], [5.875, 2.416, 5.422], [7.478, 7.368, 6.251], [3.532, 6.531, 6.253], [8.811, 2.454, 8.333], [3.687, 6.674, 11.023], [6.568, 6.095, 6.788], [9.006, 3.441, 9.6], [2.255, 10.358, 10.168], [6.26, 1.425, 11.52], [2.935, 6.519, 7.774], [3.34, 2.255, 9.969], [10.207, 0.818, 5.365], [3.209, 9.513, 6.237], [5.125, 6.515, 11.802], [10.221, 8.668, 11.52], [0.88, 9.168, 12.519], [0.817, 2.237, 10.108], [8.91, 1.093, 9.192], [2.65, 5.409, 5.439], [6.499, 6.269, 8.409], [5.979, 2.203, 10.086], [4.184, 0.282, 5.861], [2.167, 3.931, 5.98], [0.817, 5.639, 9.224], [8.343, 9.506, 7.878], [10.048, 2.59, 7.313], [7.695, 6.83, 9.419], [6.827, 2.452, 12.678], [9.527, 10.202, 8.775], [8.555, 5.826, 10.36], [0.786, 3.398, 5.277], [1.674, 3.756, 15.311], [2.112, 1.401, 10.634], [10.057, 9.427, 10.083], [3.604, 8.081, 10.196], [10.196, 5.8, 10.415], [2.064, 4.099, 7.615], [3.442, 9.517, 9.41], [2.119, 1.713, 12.232], [1.741, 9.798, 5.641], [9.996, 2.933, 10.82], [8.673, 8.107, 7.083], [3.147, 9.31, 7.839], [0.114, 7.124, 11.211], [7.24, 0.177, 11.178], [7.29, 9.097, 11.616], [3.262, 2.797, 5.576], [2.335, 5.307, 8.686], [7.163, 8.1, 10.276], [8.776, 8.791, 12.232], [6.793, 2.314, 14.313], [6.131, 7.278, 14.85], [0.245, 10.005, 6.175], [3.906, 2.656, 23.832], [4.213, 0.527, 17.869], [5.025, 4.305, 18.001], [1.464, 2.655, 23.893], [6.191, 10.288, 18.336], [2.614, 4.405, 23.467], [9.114, 7.904, 21.878], [9.171, 7.862, 19.713], [0.025, 6.154, 22.368], [9.155, 9.66, 23.829], [10.111, 9.657, 20.208], [10.446, 6.277, 20.288], [1.382, 8.117, 16.017], [5.061, 2.762, 20.3], [6.442, 3.508, 15.359], [9.154, 2.659, 23.831], [6.713, 2.657, 23.886], [2.613, 0.904, 23.466], [6.394, 0.907, 22.068], [5.118, 5.912, 20.229], [7.86, 4.406, 23.46], [0.062, 9.45, 16.765], [1.464, 9.653, 23.891], [0.027, 2.656, 22.362], [9.116, 0.913, 21.875], [1.307, 6.321, 17.634], [9.183, 0.871, 19.742], [5.533, 7.36, 18.082], [8.937, 8.789, 15.911], [6.483, 1.562, 17.383], [2.613, 7.903, 23.468], [9.384, 1.343, 17.777], [3.772, 1.826, 13.534], [5.275, 6.157, 22.358], [6.389, 4.407, 22.069], [7.86, 7.906, 23.46], [4.986, 9.512, 19.974], [9.357, 4.622, 19.78], [3.866, 0.907, 21.881], [10.228, 2.679, 20.112], [6.713, 6.157, 23.884], [3.906, 9.659, 23.838], [4.188, 7.62, 19.532], [3.865, 7.911, 21.881], [7.303, 7.886, 16.509], [7.863, 0.907, 23.458], [1.142, 0.906, 22.077], [0.029, 9.654, 22.362], [1.233, 0.376, 18.016], [6.531, 5.557, 18.532], [7.813, 8.777, 18.442], [5.276, 2.656, 22.359], [3.235, 10.458, 14.314], [10.414, 7.777, 18.094], [0.171, 4.724, 18.181], [1.14, 4.407, 22.081], [1.466, 6.154, 23.899], [3.909, 6.157, 23.835], [5.514, 1.295, 14.634], [6.714, 9.657, 23.886], [7.862, 3.874, 18.704], [7.337, 0.61, 19.716], [9.111, 4.413, 21.876], [3.862, 4.411, 21.878], [9.155, 6.156, 23.84], [7.954, 6.21, 19.846], [1.142, 7.901, 22.08], [1.864, 9.064, 14.236], [5.275, 9.658, 22.363], [3.888, 4.131, 19.715], [1.9, 5.175, 16.051], [6.391, 7.908, 22.069], [2.604, 8.704, 18.906], [1.177, 3.742, 13.771], [2.768, 2.846, 18.617], [2.868, 0.176, 19.328], [8.023, 2.789, 16.859], [3.658, 7.936, 14.161], [4.693, 6.194, 13.853], [0.39, 2.918, 15.941], [2.248, 4.2, 11.992], [10.288, 1.777, 14.052], [0.555, 10.463, 15.033], [2.799, 6.08, 18.89], [7.638, 5.988, 16.977], [6.095, 9.508, 16.416], [3.012, 2.775, 15.428], [8.295, 1.854, 14.804], [3.987, 3.722, 12.98], [0.778, 2.549, 17.996], [4.651, 2.512, 16.906], [2.662, 6.304, 12.233], [5.243, 9.501, 14.463]]}, "structure_after_r2SCAN": {"cell_angstrom": [10.5, 10.5, 29.0], "elements": "O O O O O Si Si O O O O O O O Si O O Si O O O Si Si Si Si O O Si O O O Si O Si O O O O O O O Si O O O Si O Si O O Si Si O O Si O Si O O Si Si O O O Si O Si O O Si O Si O O O O Hf Hf O Hf Hf O O O O O O O O Hf O O Hf Hf O Hf O Hf Hf O O O Hf O Hf Hf O Hf O Hf O O O O Hf O Hf Hf O Hf O Hf O Hf O O O O O O O O O O O O O O O Hf Hf Hf O O O O O Po Tm O Po O Tm Tm O O O O O O O Tm Tm O Tm", "tags": "000100001100000111100001011101001111100100100110101111101101001110011110211212212211111222212122211111211222112122121222111211122212112221212112111111111111111111111", "positions_angstrom": [[8.595, 2.858, 5.101], [7.49, 2.323, 7.411], [4.572, 2.184, 7.696], [6.141, 8.88, 12.646], [8.938, 7.068, 8.352], [7.246, 3.088, 6.002], [4.482, 1.883, 6.106], [7.182, 4.684, 6.285], [9.577, 2.063, 12.019], [4.706, 0.022, 9.353], [0.291, 10.341, 7.766], [3.583, 8.041, 5.649], [9.866, 8.601, 6.059], [5.073, 6.066, 6.213], [10.054, 2.414, 5.703], [0.02, 4.446, 11.331], [3.358, 5.288, 9.963], [4.691, 1.658, 9.229], [4.814, 0.894, 11.995], [5.875, 2.416, 5.422], [7.478, 7.368, 6.251], [3.532, 6.531, 6.253], [8.811, 2.454, 8.333], [3.701, 6.631, 10.985], [6.568, 6.095, 6.788], [9.008, 3.463, 9.574], [2.228, 10.334, 10.118], [6.259, 1.375, 11.456], [2.935, 6.519, 7.774], [3.336, 2.226, 9.974], [10.207, 0.818, 5.365], [3.209, 9.513, 6.237], [5.141, 6.43, 11.735], [10.202, 8.672, 11.521], [0.852, 9.212, 12.499], [0.85, 2.293, 10.114], [8.93, 1.102, 9.193], [2.65, 5.409, 5.439], [6.499, 6.269, 8.409], [5.991, 2.184, 10.038], [4.184, 0.282, 5.861], [2.167, 3.931, 5.98], [0.834, 5.636, 9.26], [8.343, 9.506, 7.878], [10.048, 2.59, 7.313], [7.698, 6.814, 9.414], [6.83, 2.387, 12.612], [9.527, 10.202, 8.775], [8.554, 5.817, 10.36], [0.786, 3.398, 5.277], [1.678, 3.599, 15.235], [2.096, 1.364, 10.611], [10.042, 9.416, 10.076], [3.606, 8.059, 10.185], [10.195, 5.799, 10.443], [2.064, 4.099, 7.615], [3.44, 9.496, 9.407], [2.093, 1.581, 12.222], [1.741, 9.798, 5.641], [9.988, 2.946, 10.797], [8.673, 8.107, 7.083], [3.147, 9.31, 7.839], [0.097, 7.13, 11.222], [7.237, 0.133, 11.112], [7.274, 9.066, 11.575], [3.262, 2.797, 5.576], [2.335, 5.307, 8.686], [7.157, 8.085, 10.238], [8.75, 8.776, 12.217], [6.873, 2.14, 14.228], [6.245, 7.1, 14.686], [0.245, 10.005, 6.175], [4.085, 2.265, 23.675], [4.352, 0.181, 17.762], [5.193, 3.969, 17.863], [1.644, 2.264, 23.736], [6.344, 9.997, 18.255], [2.793, 4.013, 23.31], [9.293, 7.513, 21.721], [9.301, 7.504, 19.569], [0.205, 5.763, 22.211], [9.334, 9.268, 23.672], [10.281, 9.266, 20.069], [10.626, 5.924, 20.104], [1.481, 8.022, 15.909], [5.213, 2.363, 20.135], [6.633, 3.289, 15.33], [9.333, 2.268, 23.674], [6.892, 2.266, 23.729], [2.792, 0.513, 23.309], [6.573, 0.516, 21.91], [5.323, 5.539, 20.076], [8.039, 4.015, 23.303], [0.085, 9.261, 16.7], [1.644, 9.262, 23.734], [0.207, 2.265, 22.205], [9.296, 0.522, 21.718], [1.409, 6.01, 17.66], [9.374, 0.483, 19.593], [5.696, 7.016, 17.93], [9.042, 8.53, 15.762], [6.615, 1.254, 17.258], [2.792, 7.512, 23.311], [9.579, 0.818, 17.567], [3.773, 1.71, 13.485], [5.455, 5.766, 22.201], [6.569, 4.016, 21.912], [8.04, 7.514, 23.303], [5.194, 9.138, 19.86], [9.506, 4.257, 19.634], [4.045, 0.516, 21.724], [10.401, 2.29, 19.916], [6.893, 5.766, 23.727], [4.086, 9.268, 23.681], [4.376, 7.253, 19.407], [4.044, 7.52, 21.724], [7.434, 7.61, 16.374], [8.042, 0.516, 23.301], [1.321, 0.514, 21.92], [0.208, 9.263, 22.205], [1.419, 0.057, 17.994], [6.713, 5.214, 18.339], [7.962, 8.484, 18.329], [5.455, 2.265, 22.202], [3.301, 10.346, 14.288], [10.516, 7.473, 17.947], [0.351, 4.349, 18.087], [1.319, 4.016, 21.924], [1.646, 5.763, 23.742], [4.088, 5.766, 23.678], [5.544, 1.172, 14.562], [6.894, 9.266, 23.729], [8.047, 3.533, 18.509], [7.523, 0.364, 19.577], [9.29, 4.021, 21.719], [4.042, 4.019, 21.721], [9.334, 5.765, 23.683], [8.117, 5.834, 19.693], [1.321, 7.51, 21.922], [1.904, 8.967, 14.204], [5.454, 9.266, 22.206], [4.079, 3.782, 19.577], [1.936, 5.015, 15.963], [6.571, 7.516, 21.912], [2.794, 8.343, 18.792], [1.206, 3.615, 13.691], [2.954, 2.517, 18.458], [3.046, -0.194, 19.232], [8.22, 2.39, 16.715], [3.709, 7.806, 14.116], [4.748, 6.11, 13.774], [0.39, 2.725, 15.835], [2.269, 4.13, 11.921], [10.39, 1.588, 13.906], [0.617, 10.342, 15.023], [2.969, 5.718, 18.824], [7.818, 5.723, 16.815], [6.224, 9.236, 16.343], [3.004, 2.599, 15.373], [8.353, 1.54, 14.611], [3.974, 3.622, 12.95], [0.97, 2.192, 17.855], [4.759, 2.18, 16.805], [2.651, 6.239, 12.157], [5.29, 9.366, 14.454]]}, "notes_on_the_results": {"known_limit": "Where our DFT code holds a lanthanide's 4f shell in the core, it uses pslibrary's PAW files with an added f projector. That projector was set by agreement with VASP, so a repeat in VASP isn't wholly independent. "}, "run_times": ["melt and quench of 2 cells with the learned potential PET-MAD, 64 runs (165 atoms): 2,279 to 7,648 s each on 4 vCPUs (AMD EPYC, Intel Xeon).", "r²SCAN relaxation in our DFT code, 127 runs (165 atoms): 363 to 1,879 s each on 16 vCPUs (AMD EPYC, Intel Xeon).", "HSE06 single point in our DFT code, 4 runs (165 atoms): 775 to 1,304 s each on 16 vCPUs (AMD EPYC, Intel Xeon)."]}